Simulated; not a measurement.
{"formula": "Ru2ZnP", "space_group": "Cmcm", "property": "electric field gradients and quadrupole couplings", "method": {"name": "r²SCAN", "program": "dft", "known_error": "In our tests on 74 crystals, 83 quadrupole couplings of various elements lay typically 10% from the measured ones, and within 25% four times in five, though small ones can be far off."}, "notes": ["The gradients are for atoms at rest. Vzz is the tensor's principal value of largest size. A coupling is the size of eQVzz/h, for the isotope's tabulated quadrupole moment Q (Stone, IAEA, INDC(NDS)-0833, 2021)."], "caution": "Some of these results are doubtful; see the notes after them.", "values": {"sites": {"Ru": {"Vzz_1e21_V_per_m2": -1.77, "asymmetry": 0.63, "isotope": "101Ru", "quadrupole_coupling_size_MHz": 19.7, "highest_NQR_line_MHz": 5.53}, "Zn": {"Vzz_1e21_V_per_m2": 1.04, "asymmetry": 0.44, "Vzz_axis": "along b (towards a neighbouring P)", "isotope": "67Zn", "quadrupole_coupling_size_MHz": 3.08, "highest_NQR_line_MHz": 0.891}, "P": {"Vzz_1e21_V_per_m2": -2.79, "asymmetry": 0.03}}}, "structure": {"cell": {"a": 3.1, "b": 11.588, "c": 6.013}, "sites": [["Ru", "8f", 0, 0.1377, 0.0042], ["Zn", "4c", 0, 0.4912, 0.25], ["P", "4c", 0, 0.7144, 0.25]], "relaxed_in": "r²SCAN", "starting_structure": "a guess, made by putting other elements into another crystal's structure, and relaxing or resizing it with learned potentials"}, "ground_state": {"method": "r²SCAN", "program": "dft", "energy_above_hull_meV_per_atom": 0, "magnetic_order": "none"}, "notes_on_the_results": {"notes": ["At Ru and P, a coarser mesh of k-points may change the gradient by up to a quarter, or by 0.04 × 10²¹ V/m² where it is small."]}, "run_times": {"this_property": ["r²SCAN single point with electric field gradients, 2 runs (8 atoms): 13 s (1,764 k-points) and 21 s (3,960 k-points) on 16 vCPUs (AMD EPYC)."]}}